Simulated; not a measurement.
{"formula": "Ca6RuO8", "space_group": "Fm-3m", "property": "shifts of the vibrations at Γ with pressure", "method": {"name": "harmonic modes at Γ, from force constants by displacements in r²SCAN, in cells with 2% less and more volume, with the shape and atoms relaxed, in the same magnetic order", "program": "The DFT code, with our own scripts for the modes and their slopes", "known_error": "We haven't tested a magnet's slopes against measurement, but in 14 insulators without moments, half of 62 measured slopes, all under 10 cm⁻¹ per GPa, were met within 0.4."}, "notes": ["A Grüneisen parameter is −d ln ν/d ln V, and a slope is that times the frequency over the bulk modulus, both at zero pressure and 0 K.", "In our tests, two codes' Grüneisen parameters differed by up to 0.15 for lines above 170 cm⁻¹, and mostly by up to 0.4 for those from 90 to 150, and none under 90 was compared. For a line near 90 cm⁻¹ that pressure softens fast, they were −5.9 and −4.4.", "Polar modes are taken at their transverse frequencies.", "The magnetic order lowers the symmetry, and so splits some lines. Their means are given.", "The remaining notes are on the crystal's structure and ground state.", "r²SCAN can choose the wrong magnetic order, or give one to a crystal that really has none."], "caution": "The crystal's structure or ground state is in some doubt; see the notes after the results.", "structure": {"cell": {"a": 9.431}, "sites": [["Ca", "24d", 0, 0.25, 0.25], ["Ru", "4a", 0, 0, 0], ["O", "8c", 0.25, 0.25, 0.25], ["O", "24e", 0.2183, 0, 0]], "relaxed_in": "r²SCAN", "starting_structure": "a calculated one, made by putting other elements into a structure from the Materials Project or the Crystallography Open Database and relaxing it with the learned potential PET-OMat"}, "values": {"highest_mode_slope_cm-1_per_GPa": 2.7, "highest_mode_gruneisen_parameter": 0.55, "least_gruneisen_parameter_of_modes_from_50_cm-1": 0.32, "modes": [{"frequency_cm-1": 139, "symmetry": "T2u", "allowed_in": "neither Raman nor infrared", "gruneisen_parameter": 1.6, "slope_cm-1_per_GPa": 1.9, "kinetic_energy_and_motion": "Ca 97%"}, {"frequency_cm-1": 179, "symmetry": "T1u", "allowed_in": "infrared", "gruneisen_parameter": 0.32, "slope_cm-1_per_GPa": 0.5, "kinetic_energy_and_motion": "Ru 48%, Ca 38%"}, {"frequency_cm-1": 188, "symmetry": "T2u", "allowed_in": "neither Raman nor infrared", "gruneisen_parameter": 1.47, "slope_cm-1_per_GPa": 2.5, "kinetic_energy_and_motion": "Ca 92%"}, {"frequency_cm-1": 210, "symmetry": "Eu", "allowed_in": "neither Raman nor infrared", "gruneisen_parameter": 1.92, "slope_cm-1_per_GPa": 3.5, "kinetic_energy_and_motion": "Ca 100%"}, {"frequency_cm-1": 269, "symmetry": "T1u", "allowed_in": "infrared", "gruneisen_parameter": 1.45, "slope_cm-1_per_GPa": 3.5, "kinetic_energy_and_motion": "Ca 82%, O 17%"}, {"frequency_cm-1": 308, "symmetry": "T1u", "allowed_in": "infrared", "gruneisen_parameter": 1.47, "slope_cm-1_per_GPa": 4.0, "kinetic_energy_and_motion": "Ca 91%"}, {"frequency_cm-1": 330, "symmetry": "T1g", "allowed_in": "neither Raman nor infrared", "gruneisen_parameter": 2.15, "slope_cm-1_per_GPa": 6.3, "kinetic_energy_and_motion": "O 100%; turns RuO₆ groups"}, {"frequency_cm-1": 341, "symmetry": "T2g", "allowed_in": "Raman", "gruneisen_parameter": 1.72, "slope_cm-1_per_GPa": 5.2, "kinetic_energy_and_motion": "O 100%"}, {"frequency_cm-1": 345, "symmetry": "T1u", "allowed_in": "infrared", "gruneisen_parameter": 2.09, "slope_cm-1_per_GPa": 6.3, "kinetic_energy_and_motion": "O 79%, Ca 20%"}, {"frequency_cm-1": 365, "symmetry": "T2u", "allowed_in": "neither Raman nor infrared", "gruneisen_parameter": 2.03, "slope_cm-1_per_GPa": 6.5, "kinetic_energy_and_motion": "O 89%; bends RuO₆ groups"}, {"frequency_cm-1": 401, "symmetry": "A2u", "allowed_in": "neither Raman nor infrared", "gruneisen_parameter": 0.96, "slope_cm-1_per_GPa": 3.4, "kinetic_energy_and_motion": "Ca 100%"}, {"frequency_cm-1": 407, "symmetry": "T1u", "allowed_in": "infrared", "gruneisen_parameter": 1.16, "slope_cm-1_per_GPa": 4.2, "kinetic_energy_and_motion": "O 95%; bends RuO₆ groups"}, {"frequency_cm-1": 438, "symmetry": "Eg", "allowed_in": "Raman", "gruneisen_parameter": 0.7, "slope_cm-1_per_GPa": 2.7, "kinetic_energy_and_motion": "O 100%; stretches Ru–O antisymmetrically"}, {"frequency_cm-1": 441, "symmetry": "T1u", "allowed_in": "infrared", "gruneisen_parameter": 0.71, "slope_cm-1_per_GPa": 2.8, "kinetic_energy_and_motion": "O 60%, Ru 23%, Ca 17%; stretches Ru–O antisymmetrically"}, {"frequency_cm-1": 484, "symmetry": "T2g", "allowed_in": "Raman", "gruneisen_parameter": 1.1, "slope_cm-1_per_GPa": 4.7, "kinetic_energy_and_motion": "O 100%; bends RuO₆ groups"}, {"frequency_cm-1": 557, "symmetry": "A1g", "allowed_in": "Raman", "gruneisen_parameter": 0.55, "slope_cm-1_per_GPa": 2.7, "kinetic_energy_and_motion": "O 100%; stretches Ru–O symmetrically"}], "bulk_modulus_GPa": 113}, "ground_state": {"method": "r²SCAN", "program": "dft", "energy_above_hull_meV_per_atom": 10, "magnetic_order": "antiferromagnetic"}, "notes_on_the_results": {"notes": ["A separate calculation of its harmonic spectrum, by frozen waves, found no imaginary mode at its own wavevectors.", "The remaining notes are on the crystal's structure and ground state.", "In its magnetic order, a distortion strains the crystal by up to 0.5% and shifts atoms by up to 0.05 Å, which is averaged out in the structure that is given.", "Without a U, the gap in r²SCAN of a compound with moments on an open d shell can be several times too narrow.", "The ground state leaves out spin–orbit coupling, which is strong on Ru, and can change or remove the moments, and with them the order and any gap."]}, "run_times": {"this_property": ["r²SCAN relaxation in a fixed cell, 5 runs (30 atoms, 96 k-points, spin-polarised): from 28 s (2 steps) to 54 s (4 steps) on 16 vCPUs (Intel Xeon), summing to 3.4 min.", "r²SCAN finite-difference Γ-point phonons with their ground state, 3 runs (30 atoms, 96 k-points, spin-polarised): 15 to 25 min each on 16 vCPUs (Intel Xeon), summing to 58 min.", "Together these used 16 vCPU-hours."]}}